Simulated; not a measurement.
{"formula": "ZnAlON", "space_group": "Pca2_1", "property": "lattice thermal conductivity", "of": {"temperature_K": 300}, "method": {"name": "the phonons' Boltzmann equation with three-phonon, four-phonon and isotope scattering, and wave-like tunnelling between branches, on forces from r²SCAN", "program": "The DFT code, phono3py 4.13 and FourPhonon 1.3, with our own scripts for the force constants", "known_error": "In our test of r²SCAN near 300 K on 44 crystals that are bonded in three dimensions, it lay typically 13% above single crystals' measured values and 50% above polycrystals', and one in ten was off by a factor of 2."}, "notes": ["The conductivity is a mean over directions, for the perfect lattice as it is at 0 K, whether or not that survives to this temperature.", "The force constants were fitted to the forces in 86 randomly displaced supercells, with Born charges found by perturbation theory with r²SCAN.", "The strongest bonds set the cubic forces' share, which says little of a loosely held atom.", "The carriers' medians are weighted by the heat that each mode carries, and that of the free path needn't be the product of the other two. These medians follow whichever modes still carry the heat, so more scattering can raise them.", "The carriers' speed along a direction is only its part that way, and the figures that name no direction are of the mean.", "Branches are counted from the lowest at each wavevector.", "The phonons' mesh has 441 wavevectors, and a listed mode's share of the heat is that of all its equivalent wavevectors together. The modes nearest Γ also stand for the longer waves that the mesh misses, so their shares, and those of the lowest frequencies, depend on the mesh.", "Tunnelling between branches is in the conductivity, and is left out of the shares of the heat and of the medians.", "The grains' walls are taken to scatter every phonon. The values by axis within one grain include tunnelling.", "The crystal is taken as perfectly ordered, and any mixing of its elements on one kind of site, as in a solid solution, would usually lower the conductivity, and greatly if their masses differ widely.", "Wavevectors q are in the reciprocal axes of the conventional cell.", "The remaining notes are on the crystal's structure and ground state.", "The gap in r²SCAN is typically 20 to 30% too narrow, by our tests."], "structure": {"cell": {"a": 5.38, "b": 7.073, "c": 5.049}, "sites": [["Zn", "4a", 0.1588, 0.0651, 0], ["Al", "4a", 0.0774, 0.6168, 0.1065], ["O", "4a", 0.1296, 0.5533, 0.7621], ["N", "4a", 0.0265, 0.1465, 0.6612]], "relaxed_in": "r²SCAN", "starting_structure": "a calculated one from the Open Quantum Materials Database"}, "values": {"conductivity_W_per_m_K": 20, "conductivity_by_axis_W_per_m_K": {"a": 20, "b": 13, "c": 26}, "isotopically_pure_conductivity_W_per_m_K": 21, "conductivity_in_100_nm_grains_W_per_m_K": 11, "conductivity_by_axis_within_one_100_nm_grain_W_per_m_K": {"a": 12, "b": 4.6, "c": 16}, "frequency_below_which_heat_is_carried_in_100_nm_grains_cm-1": {"50%": 163, "90%": 339}, "percent_of_heat_by_the_lowest_three_branches_in_100_nm_grains": 27, "lattice_thermal_diffusivity_mm2_per_s": 8.1, "isochoric_heat_capacity_MJ_per_m3_K": 2.42, "heat_carriers": {"median_free_path_nm": 39, "median_speed_km_per_s": 3.2, "median_lifetime_ps": 15, "percent_of_heat_capacity_that_carries_half_the_heat": 1.9}, "heat_carriers_along_the_best_direction": {"median_speed_km_per_s": 2.7, "median_lifetime_ps": 9.7, "percent_of_heat_capacity_that_carries_half_the_heat": 2.1}, "heat_carriers_along_the_worst_direction": {"median_speed_km_per_s": 2.6, "median_lifetime_ps": 81, "percent_of_heat_capacity_that_carries_half_the_heat": 0.12}, "frequency_below_which_heat_is_carried_cm-1": {"50%": 80, "90%": 305}, "percent_of_heat_by_frequency_cm-1": {"0 to 50": 30, "50 to 100": 23, "100 to 150": 11, "150 to 200": 10, "200 to 250": 11, "250 to 300": 5, "300 to 350": 5, "350 to 400": 3, "over 400": 2}, "percent_of_heat_by_branch": {"1": 19, "2": 21, "3": 12, "4": 1, "5": 2, "6": 1, "7 to 48": 44}, "modes_that_carry_the_most_heat": [{"branch": 3, "at": "q = (0, 1/7, 0)", "equivalent_wavevectors": 2, "frequency_cm-1": 47, "speed_km_per_s": 6.5, "lifetime_ps": 120, "percent_of_heat": 4.0}, {"branch": 1, "at": "q = (0, 1/7, 0)", "equivalent_wavevectors": 2, "frequency_cm-1": 25, "speed_km_per_s": 3.6, "lifetime_ps": 320, "percent_of_heat": 3.1}, {"branch": 1, "at": "q = (0, 0, 1/9)", "equivalent_wavevectors": 2, "frequency_cm-1": 27, "speed_km_per_s": 3.6, "lifetime_ps": 260, "percent_of_heat": 3.0}, {"branch": 3, "at": "q = (1/7, 0, 0)", "equivalent_wavevectors": 2, "frequency_cm-1": 62, "speed_km_per_s": 5.7, "lifetime_ps": 64, "percent_of_heat": 2.3}, {"branch": 2, "at": "q = (0, 1/7, 0)", "equivalent_wavevectors": 2, "frequency_cm-1": 25, "speed_km_per_s": 3.7, "lifetime_ps": 200, "percent_of_heat": 2.2}, {"branch": 2, "at": "q = (1/7, 0, 1/9)", "equivalent_wavevectors": 4, "frequency_cm-1": 43, "speed_km_per_s": 3.6, "lifetime_ps": 90, "percent_of_heat": 2.0}, {"branch": 3, "at": "q = (0, 0, 1/9)", "equivalent_wavevectors": 2, "frequency_cm-1": 51, "speed_km_per_s": 5.8, "lifetime_ps": 67, "percent_of_heat": 2.0}, {"branch": 2, "at": "q = (0, 1/7, 1/9)", "equivalent_wavevectors": 4, "frequency_cm-1": 37, "speed_km_per_s": 3.4, "lifetime_ps": 110, "percent_of_heat": 2.0}], "heat_capacity_weighted_anharmonic_linewidth_percent_of_frequency": 0.71, "cubic_forces_at_classical_thermal_displacements_percent_of_harmonic": 16, "four_phonon_percent_of_heat_carrying_phonons_scattering": 7, "tunnelling_percent_of_conductivity": 1}, "ground_state": {"method": "r²SCAN", "program": "dft", "energy_above_hull_meV_per_atom": 65, "magnetic_order": "none"}, "notes_on_the_results": {"notes": ["The conductivity would be 7% higher without four-phonon scattering, and 1% lower in the relaxation-time approximation.", "Our own correction for the longest sound waves, which phono3py's mesh samples poorly, gives 13% of the conductivity.", "By the fitted force constants, the lowest optical mode at Γ is 69 cm⁻¹, with 75% of its kinetic energy on Zn, 12% on Al and 10% on O; and the lowest mode of the waves that double the cell, at q = (0, 1/2, 0), is 59 cm⁻¹, with 94% of its kinetic energy on Zn. A mode can be low because its atoms are heavy, so these shares needn't show which atom is held most loosely.", "A separate calculation of its harmonic spectrum, by frozen waves, found no imaginary mode at its own wavevectors.", "The remaining notes are on the crystal's structure and ground state.", "The crystal lies 65 meV per atom above another structure of this formula, one from OQMD in space group Pmc2_1."]}, "run_times": {"this_property": ["Drawing of randomly displaced supercells: 1 s on 4 vCPUs (AMD EPYC).", "r²SCAN single point, 90 runs: from 6 s (48 atoms, 12 k-points) to 30 s (80 atoms, 18 k-points) on 16 vCPUs (AMD EPYC), summing to 18 min.", "r²SCAN DFPT permittivity and Born charges with their ground state (16 atoms, 72 k-points, further k-points of its own for the field's response): 19 s on 16 vCPUs (AMD EPYC).", "phono3py and FourPhonon, phonon Boltzmann transport with three-phonon scattering and randomly sampled four-phonon processes, after a fit of force constants to given forces (16 atoms, 441 three-phonon q-points): 3.8 min on 16 vCPUs (AMD EPYC).", "Together these used 5.8 vCPU-hours."]}}